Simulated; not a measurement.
{"formula": "SrCO3", "space_group": "Pnma", "property": "the bulk modulus, at the volume where the RPA's energy is least", "method": {"name": "the RPA on the bulk modulus, starting from the crystal as relaxed in r²SCAN", "program": "VASP 6.6.1; our DFT code", "by_quantity": ["bulk modulus: RPA; Reuss's bound; only a stand-in for this quantity"], "in_general": "Exact exchange plus correlation in the random-phase approximation (RPA), on r²SCAN's orbitals, at five volumes, without vibrations. The ground state's own method gives the curve's shape. Against measurements listed by Goldzak et al. (2022) and Levämäki et al. (2014), it missed on average by 2% for seven simple insulators, 4% for ten nonmagnetic transition metals and 7% for five soft metals. r²SCAN missed by 3, 8 and 6%. VASP gives the exchange and correlation energies, or our DFT code for a soft metal, and in a check the other repeats them. Our own scripts choose the cells, combine and extrapolate the runs, and fit the curve.", "caveats": ["The error is judged from the energies' scatter and their changes with the settings, and from the error of the volume, on which a modulus depends steeply. It leaves out the RPA's own error."]}, "notes": ["VASP calculated the energy by the RPA, with exact exchange, on r²SCAN's orbitals, at 10.58, 11.69, 12.92, 14.28 and 15.78 Å³ per atom. The cell's shape changes as it does under a slight pressure in r²SCAN. At each volume, r²SCAN relaxed the atoms.", "The error is judged from the energies' scatter and their changes with the settings, and from the error of the volume, on which a modulus depends steeply. It leaves out the RPA's own error. The calculations went as far as 18 k-points."], "structure": {"cell": {"a": 5.992, "b": 5.115, "c": 8.43}, "sites": [["Sr", "4c", 0.2434, 0.25, 0.0837], ["C", "4c", 0.0868, 0.25, 0.7415], ["O", "4c", 0.0962, 0.25, 0.5892], ["O", "8d", 0.0874, 0.0321, 0.8183]], "relaxed_in": "r²SCAN", "starting_structure": "a measured one from the Crystallography Open Database"}, "values": {"bulk_modulus_by_the_RPA_in_GPa": "63 (Reuss's bound; only a stand-in for this quantity)"}, "notes_on_the_results": {"notes": ["Bulk modulus by the RPA: 63 ± 6 GPa, at zero pressure and without vibrations. That is at 12.77 Å³ per atom, where its energy is least.", "From the same cells r²SCAN gives 62 GPa, at its own 12.92 Å³ per atom, and 65 at the RPA's volume. The two methods' own moduli differ by no more than the error, so this doesn't settle which is the larger.", "Both methods' values here are for a cell whose shape is free, which is Reuss's bound. This crystal yields unevenly, so in r²SCAN Hill's mean, which a ground state's stiffness gives, is about 5% higher. That difference comes from the definition, and not from the method.", "At those volumes the RPA's energy lies 102, 20, 0, 27 and 95 meV per atom above the lowest of them, and r²SCAN's figures are 116, 27, 0, 23 and 86.", "r²SCAN's curve is scaled and tilted to fit the RPA's energies, which scatter about it by 0.4 meV per atom. The symmetry is kept, so nothing here tests whether the crystal is stable."], "on_the_method": {"uncertainty_of_the_calculation": {"bulk modulus": "5.8 GPa"}}}, "run_times": {"this_calculation": ["Our DFT code, r²SCAN relaxation in a fixed cell, 8 runs (20 atoms, 160 k-points): from 20 s (6 steps) to 65 s (8 steps) on 16 vCPUs, summing to 4.5 min."]}}